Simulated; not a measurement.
{"formula": "SrMg4Au", "space_group": "Pmma", "property": "plasma frequency and Fermi velocity", "method": {"name": "r²SCAN", "program": "The DFT code and BoltzTraP2 26.3.1", "known_error": "In our tests on 28 metals, its plasma frequencies missed the measured ones by 13% in the median and were mostly too high, most of all in the magnets Fe and FeSn, at 1.7 and 2.6 times the measured."}, "notes": ["BoltzTraP2 interpolated the bands from 2088 irreducible k-points. The sums over the Fermi surface are at 300 K, without spin–orbit coupling. The plasma frequency is Drude's, unscreened. All electrons are taken to have one mean free path λ, which isn't calculated. Correlations that make electrons heavier are left out."], "values": {"plasma_frequency_eV": 4.27, "rms_fermi_velocity_1e5_m_per_s": 6.41, "resistivity_times_mean_free_path_1e-16_ohm_m2": 18.5, "lowest_plasma_frequency_eV": 2.94, "highest_plasma_frequency_eV": 5.09, "resistivity_times_mean_free_path_along_best_axis_1e-16_ohm_m2": 13.5, "resistivity_times_mean_free_path_along_worst_axis_1e-16_ohm_m2": 32.6}, "structure": {"cell": {"a": 8.865, "b": 4.379, "c": 7.896}, "sites": [["Sr", "2e", 0.25, 0, 0.4027], ["Mg", "2a", 0, 0, 0], ["Mg", "2f", 0.25, 0.5, 0.0429], ["Mg", "4j", 0.0662, 0.5, 0.7087], ["Au", "2e", 0.25, 0, 0.8066]], "relaxed_in": "r²SCAN", "starting_structure": "a calculated one from the Alexandria database"}, "ground_state": {"method": "r²SCAN", "program": "dft", "energy_above_hull_meV_per_atom": 11, "magnetic_order": "none"}, "notes_on_the_results": {"notes": ["The plasma frequency is 5.09 eV along b, 4.51 along a and 2.94 along c, with a root mean square of 4.27. On their own k-mesh, these sums have 0.44 states per eV and atom at the Fermi level.", "The resistivity times λ is 13.5 × 10⁻¹⁶ Ω m² along b, 17.5 along a and 32.6 along c, with a harmonic mean of 18.5."]}, "run_times": {"this_property": ["r²SCAN single point with band energies, 10 runs (12 atoms, 160 k-points): from 11 s (bands at 60 k-points) to 37 s (bands at 1,044 k-points) on 16 vCPUs (AMD EPYC), summing to 3.8 min.", "BoltzTraP2, band interpolation and Boltzmann transport, 5 runs (12 atoms): from 7 s (7 bands, 60 irreducible k-points) to 27 s (8 bands, 2,088 irreducible k-points) on 4 vCPUs (AMD EPYC), summing to 59 s.", "Together these used 65 vCPU-minutes."]}}